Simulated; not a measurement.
{"formula": "HfFe6Al6", "space_group": "Immm", "property": "Bader charges", "method": {"name": "r²SCAN, with Bader's analysis of the density", "program": "our DFT code", "known_error": "In our tests on over 100 crystals, our DFT code's and VASP's mean charges of an element differed by 0.01 e in the median, and by about 0.3 e at most, in perchlorates, where our DFT code's match a calculation with all the electrons."}, "notes": ["Sites are numbered by element in the order of the structure's list, and are given only where an element's atoms differ by 0.05 e or more.", "A Bader charge is not an oxidation state: in a salt it's usually smaller, and in an alloy it also counts how the atoms share the space.", "Our own script averages the atoms' charges, and gives any maximum of the density on a bond between two like atoms of a non-metal or metalloid to those atoms.", "Electrons between the atoms, as in an electride, count as an atom's unless the density has a maximum there.", "The values leave out spin–orbit coupling.", "The remaining notes are on the crystal's structure and ground state.", "r²SCAN can give a metal moments that are too large, or that the real one lacks, and can choose the wrong order."], "values": {"mean_charges_e": {"Hf": 1.44, "Fe": -1.32, "Al": 1.08}, "charges_of_unlike_sites_e": {"Fe1": -1.16, "Fe2": -1.4, "Al1": 1.0, "Al2": 1.11, "Al3": 1.13}, "mean_basin_volumes_Å3": {"Hf": 14.9, "Fe": 17.1, "Al": 9.9}}, "structure": {"cell": {"a": 4.912, "b": 8.469, "c": 8.497}, "sites": [["Hf", "2a", 0, 0, 0], ["Fe", "4h", 0, 0.2611, 0.5], ["Fe", "8k", 0.25, 0.25, 0.25], ["Al", "4g", 0, 0.3353, 0], ["Al", "4i", 0, 0, 0.3439], ["Al", "4j", 0.5, 0, 0.1857]], "relaxed_in": "r²SCAN", "starting_structure": "a calculated one from the Materials Project"}, "ground_state": {"method": "r²SCAN", "program": "our DFT code", "energy_above_hull_meV_per_atom": 0, "magnetic_order": "ferromagnetic"}, "run_times": {"this_property": ["Our DFT code, r²SCAN single point with Bader charges (13 atoms, 576 k-points, spin-polarised): 53 s on 16 vCPUs (AMD EPYC)."]}}